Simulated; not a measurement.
{"fragment": "CH3C(CH3)NH", "formula": "C3H7N", "face": "Mo(110)", "about": "Part of a network of reactions for the thermal atomic layer deposition of Mo on itself. The slab was cut from the crystal at rev-vdW-DF2's lattice (a = 3.149 Å), and is 6.7 Å thick, with its lowest 50% of atoms held. In rev-vdW-DF2's tests of this slab with Cl, CO and an adatom, a finer k-mesh than the energies' moved an energy of adsorption by up to 0.03 eV (1.5%), a wider cell (where the site was the same) by 0.02 eV (0.8%), and more held layers by 0.02 eV (0.9%), where the percentages are of those energies' mean size. ", "method": "Plane-wave PAW DFT. rev-vdW-DF2 made the structures and vibrations, from starts that learned potentials proposed, and r²SCAN+rVV10, optB88-vdW and RPBE are single points on those structures. optB88-vdW is close kin to rev-vdW-DF2, so their agreement shows little, and RPBE has no dispersion, so it binds large fragments too weakly. A star marks what is adsorbed. Each fragment is alone in its cell on a clean face, where a film that grows is crowded and rough. Energies are electronic, with no zero-point energy unless they say so. The slab is Mo64, with its lowest 32 atoms held, in a cell of 1.12 nm² by 25 Å, with a dipole correction. Its k-mesh is 2×2 shifted for structures and 3×3 for energies, which are extrapolated from a Gaussian smearing of 0.2 eV. Each energy had a search for lower electronic states. rev-vdW-DF2's also tested for a magnet, and the other methods have spin only where it found one. Free molecules and solids were relaxed in rev-vdW-DF2 too, in cells and meshes of their own, and each method has one cutoff for them and the slab. Atoms count as bonded within 1.22 times the sum of their covalent radii plus 0.1 Å, and hollows of different stacking aren't told apart. Wavenumbers are with the slab held still, so by the reduced mass the stretch of a bond to one of its atoms is too low, by up to about half where that atom is much the lighter.", "search": "The learned potential PET-MAD relaxed 56 starts, which were made by docking it at random sites. It then tried 32 changes to the lowest. Another learned potential relaxed 96 more starts. DFT relaxed 5 of the proposed structures.", "known_errors": ["Against 9 binding energies of H, O and small molecules on Ru, Rh and Ir, derived from measurements, the mean absolute error was 0.33 eV (29% of the mean size) in rev-vdW-DF2, 0.49 (43%) in r²SCAN+rVV10, 0.33 (29%) in optB88-vdW and 0.29 (25%) in RPBE. In rev-vdW-DF2, all of them were too strong. RPBE's error is mostly that of NH₃ and two alkanes, which it binds too weakly or not at all. In rev-vdW-DF2, 7 differences between them of over 0.2 eV (0.61 on average) were 25% off, and 100% had the right sign. So rev-vdW-DF2 missed our pass mark (0.2 eV and 25%, with differences under 50% off and 85% right in sign). Trends between faces are barely tested. No measured case had a halogen, a precursor or a large ligand, or was on Mo or a compound.", "A random 75 early fragments were searched again, about three times as hard and from another seed. In rev-vdW-DF2 that found a state over 0.1 eV lower (3% of a mean formation energy) in 6 of them, by at most 0.8 eV. The larger ones among them had had about 50 to 65 starts on PET-MAD, where later ones have 112."], "adsorption_energy_eV": {"reaction": "CH3C(CH3)NH(g) → CH3C(CH3)NH*", "rev-vdW-DF2": -2.1, "r²SCAN+rVV10": -2.29, "optB88-vdW": -2.08, "RPBE": -0.82, "range": "1.47 eV, 81% of their mean size (0.21 eV without RPBE)", "signs": "agree"}, "formation_energy_eV": {"reaction": "3 CH4(g) + NH3(g) → CH3C(CH3)NH* + 4 H2(g)", "rev-vdW-DF2": 1.03, "r²SCAN+rVV10": 1.23, "optB88-vdW": 1.0, "RPBE": 2.66, "range": "1.66 eV, 112% of their mean size (0.23 eV without RPBE)", "signs": "agree"}, "desorption": {"about": "Whole, by detailed balance with an ideal gas, assuming that every collision sticks with no barrier, on 15 sites a nm². It may react sooner. The adsorbate's atoms vibrate harmonically on a rigid slab, with imaginary modes and those under 50 cm⁻¹ raised to that, which understates the entropy of what is loosely bound.", "°C": [200, 300, 400], "rev-vdW-DF2_zero_point_change_on_adsorbing_eV": -0.02, "free_energy_of_adsorption_at_10_Pa_eV": {"rev-vdW-DF2": [-0.75, -0.46, -0.18], "r²SCAN+rVV10": [-0.93, -0.65, -0.37], "optB88-vdW": [-0.73, -0.44, -0.16], "RPBE": [0.53, 0.82, 1.1]}, "log10_rate_constant_per_s": {"rev-vdW-DF2": [-3.9, -0.1, 2.6], "r²SCAN+rVV10": [-5.9, -1.7, 1.2], "optB88-vdW": [-3.7, 0.1, 2.8], "RPBE": [9.7, 11.2, 12.2], "range": [15.6, 12.9, 11.0], "range_without_RPBE": [2.2, 1.8, 1.6]}}, "in_rev-vdW-DF2": {"bonded": "C to 1 Mo; H to 1 Mo; N to 2 Mo", "bonds_to_the_slab_Å": {"C5–Mo(s)": [2.24], "H7–Mo(s)": [2.12], "N10–Mo(s)": [2.17, 2.17]}, "own_bonds_Å": {"C1–C5": 1.53, "C5–C6": 1.52, "C5–N10": 1.48}, "bader_charge_e": -0.85, "bader_charges_e": {"C1": 0.01, "C5": 0.06, "C6": -0.02, "N10": -1.16}, "work_function_eV": {"clean": 4.84, "with_it": 4.31}, "d_band_centre_of_the_bonded_atoms_when_clean_eV": -0.21, "largest_move_of_a_slab_atom_Å": 0.09, "wavenumbers_cm-1": "68 129 164 204 218 248 325 337 443 480 559 630 786 890 919 955 1028 1090 1127 1196 1314 1338 1370 1414 1420 1477 2607 2848 2860 2942 3005 3019 3207", "poses_and_their_eV_above_it_on_the_structures_mesh": [["C to 1 Mo; H to 1 Mo; C to 2 Mo; N to 2 Mo", -0.01], ["C to 1 Mo; H to 1 Mo; N to 2 Mo", 0.0], ["C to 1 Mo (×2); H to 1 Mo (×2); C to 2 Mo; N to 2 Mo", 0.01], ["C to 1 Mo; H to 1 Mo; C to 2 Mo; N to 2 Mo", 0.08]], "structure_Å": "C1 0.00 0.00 3.09; H2 -0.47 -0.35 4.04; H3 1.00 0.39 3.34; H4 -0.61 0.83 2.71; C5 0.09 -1.16 2.10; C6 0.89 -2.29 2.74; H7 0.99 -3.23 2.11; H8 1.89 -1.96 3.05; H9 0.35 -2.70 3.62; N10 -1.25 -1.60 1.67; H11 -1.89 -1.77 2.46; Mo(s) 0.66 -0.42 0.06; Mo(s) 1.55 -3.04 0.07; Mo(s) -1.23 -3.03 0.04; Mo(s) -2.17 -0.45 0.08"}, "run_times": ["a search for a fragment's poses with the learned potential PET-MAD (75 atoms): 155 s on 16 vCPUs (AMD EPYC).", "relaxations with a learned potential, and not DFT (75 atoms): 12 s on one shared H100.", "rev-vdW-DF2 relaxation of a slab, 6 runs (64 to 75 atoms): 29 to 175 s each on 16 vCPUs (AMD EPYC).", "rev-vdW-DF2 single point on a slab, with a search for lower electronic states, 4 runs (64 to 75 atoms): 20 to 281 s each on 16 vCPUs (AMD EPYC).", "r²SCAN+rVV10 single point on a slab, with a search for lower electronic states, 2 runs (64 to 75 atoms): 150 to 166 s each on 16 vCPUs (AMD EPYC).", "optB88-vdW single point on a slab, with a search for lower electronic states, 2 runs (64 to 75 atoms): 41 to 43 s each on 16 vCPUs (AMD EPYC).", "RPBE single point on a slab, with a search for lower electronic states, 2 runs (64 to 75 atoms): 44 to 45 s each on 16 vCPUs (AMD EPYC).", "rev-vdW-DF2 force constants of an adsorbate by finite differences in the DFT code, 2 runs (75 atoms): 508 to 632 s each on 16 vCPUs (AMD EPYC)."]}